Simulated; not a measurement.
{"formula": "CsBa2Ta3O10", "space_group": "P4/mmm", "property": "Bader charges", "method": {"name": "r²SCAN, with Bader's analysis of the density", "program": "our DFT code", "known_error": "In our tests on over 100 crystals, our DFT code's and VASP's mean charges of an element differed by 0.01 e in the median, and by about 0.3 e at most, in perchlorates, where our DFT code's match a calculation with all the electrons."}, "notes": ["Sites are numbered by element in the order of the structure's list, and are given only where an element's atoms differ by 0.05 e or more.", "A Bader charge is not an oxidation state: in a salt it's usually smaller, and in an alloy it also counts how the atoms share the space.", "Our own script averages the atoms' charges, and gives any maximum of the density on a bond between two like atoms of a non-metal or metalloid to those atoms.", "The values leave out spin–orbit coupling.", "The remaining notes are on the crystal's structure and ground state.", "The gap in r²SCAN is typically 20 to 30% too narrow, by our tests."], "structure": {"cell": {"a": 3.963, "c": 15.901}, "sites": [["Cs", "1a", 0, 0, 0], ["Ba", "2g", 0, 0, 0.3566], ["Ta", "1d", 0.5, 0.5, 0.5], ["Ta", "2h", 0.5, 0.5, 0.2109], ["O", "2e", 0, 0.5, 0.5], ["O", "2h", 0.5, 0.5, 0.1001], ["O", "2h", 0.5, 0.5, 0.376], ["O", "4i", 0, 0.5, 0.2357]], "relaxed_in": "r²SCAN", "starting_structure": "a calculated one, made by putting other elements into a structure from the Materials Project or the Crystallography Open Database and relaxing it with the learned potential PET-OMat"}, "values": {"mean_charges_e": {"Cs": 0.9, "Ba": 1.59, "Ta": 2.95, "O": -1.29}, "charges_of_unlike_sites_e": {"Ta1": 3.0, "Ta2": 2.93, "O1": -1.33, "O2": -1.13, "O3": -1.36, "O4": -1.32}, "mean_basin_volumes_Å3": {"Cs": 34.9, "Ba": 20.8, "Ta": 9.6, "O": 14.4}}, "ground_state": {"method": "r²SCAN", "program": "our DFT code", "energy_above_hull_meV_per_atom": 0, "magnetic_order": "none"}, "run_times": {"this_property": ["Our DFT code, r²SCAN single point with Bader charges (16 atoms, 196 k-points): 34 s on 4 vCPUs (Intel Xeon)."]}}